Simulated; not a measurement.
{"material": "amorphous Fe₆₈P₁₉B₁₃", "nominal_atomic_percent": {"B": 13.0, "Fe": 68.0, "P": 19.0}, "how_its_cells_were_made": "The learned potential PET-OMat-S 1.0 cooled 4 melts of about 100 atoms (starting temperature 2300 to 2600 K) at 64 to 70 K/ps, with its pressure corrected to DFT's, to 45% of their starting temperature, and then to 300 K in a few ps. VASP, in r²SCAN at one k-point, with collinear spin from a ferromagnetic start, then relaxed each glass's atoms and volume at 0 K. So fast a quench leaves more disorder than a real glass has, and the composition may really crystallise or unmix.", "cell": "Number 2 of 4. One cell's values scatter about the glass's.", "atoms_in_the_cell": {"B": 13, "Fe": 68, "P": 19}, "structure": {"method": "A learned potential's quench, relaxed in r²SCAN by VASP.", "cubic_cell_side_angstrom": 10.319, "positions_angstrom": {"B": [[9.64, 5.91, 0.55], [8.82, 4.94, 9.53], [10.12, 2.26, 6.12], [5.69, 3.16, 1.57], [8.32, 5.87, 1.76], [3.29, 8.11, 3.86], [6.13, 6.87, 3.75], [8.37, 4.17, 2.89], [3.54, 2.08, 8.14], [7.07, 7.54, 5.07], [10.23, 10.05, 4.45], [2.91, 6.93, 5.03], [4.05, 1.49, 9.67]], "Fe": [[9.09, 10.13, 2.8], [7.58, 8.1, 2.53], [6.98, 4.46, 0.4], [7.36, 3.22, 4.6], [1.9, 6.47, 3.06], [3.52, 10.16, 4.26], [7.32, 5.38, 8.19], [1.51, 1.89, 7.79], [2.18, 0.71, 0.38], [3.59, 6.49, 6.96], [4.61, 9.84, 0.13], [0.64, 4.74, 9.84], [1.42, 3.03, 1.68], [5.09, 3.44, 9.28], [4.88, 8.66, 7.91], [4.95, 7.9, 5.27], [3.68, 6.99, 1.17], [8.67, 9.33, 0.37], [5.42, 6.69, 9.48], [2.8, 8.83, 6.11], [2.52, 8.84, 2.04], [2.7, 3.24, 9.71], [1.2, 8.5, 4.26], [8.65, 6.57, 6.29], [9.9, 7.54, 2.13], [8.79, 0.72, 5.41], [3.39, 3.91, 7.21], [9.94, 2.26, 3.71], [3.15, 10.21, 8.57], [0.46, 9.6, 9.23], [3.61, 1.76, 6.07], [9.82, 3.74, 7.83], [5.33, 1.0, 8.0], [7.24, 9.26, 6.68], [1.17, 7.14, 0.32], [5.97, 1.68, 0.2], [1.08, 6.56, 6.07], [1.74, 7.79, 8.08], [9.64, 4.36, 4.93], [5.99, 4.51, 3.09], [7.01, 10.1, 9.15], [1.37, 3.48, 5.93], [5.05, 8.59, 2.63], [1.41, 0.56, 2.92], [9.52, 1.08, 7.78], [8.0, 5.99, 3.8], [6.72, 0.01, 1.74], [5.35, 1.79, 3.17], [10.11, 8.79, 6.57], [4.25, 6.31, 3.37], [5.82, 5.45, 5.56], [7.66, 2.83, 8.8], [10.21, 5.06, 2.45], [6.06, 3.18, 6.86], [9.85, 6.6, 8.52], [3.14, 5.65, 9.25], [2.94, 2.39, 3.78], [8.88, 8.45, 4.57], [6.5, 9.58, 4.36], [7.99, 6.92, 10.22], [10.11, 1.18, 1.08], [7.55, 2.54, 2.06], [4.5, 4.76, 1.03], [1.29, 0.83, 5.37], [3.82, 2.37, 1.26], [9.29, 3.53, 0.82], [6.18, 6.41, 1.65], [3.22, 4.83, 4.91]], "P": [[4.91, 10.07, 6.09], [6.4, 7.19, 7.13], [10.1, 6.6, 4.27], [4.94, 3.3, 4.86], [3.89, 0.36, 2.15], [0.58, 2.42, 9.74], [2.26, 5.12, 1.05], [1.44, 4.12, 3.74], [8.79, 8.66, 8.47], [3.31, 8.07, 9.61], [5.12, 5.12, 7.84], [6.38, 8.42, 0.53], [0.52, 9.4, 1.17], [8.15, 1.33, 0.21], [7.36, 1.3, 7.05], [1.4, 10.09, 7.31], [7.47, 1.15, 3.7], [8.06, 4.25, 6.48], [1.5, 5.13, 7.73]]}}, "density": {"method": "The volume that VASP's r²SCAN gave after the learned potential's quench.", "known_error": "Against 31 measured amorphous metals it was 3% high on average, and its root-mean-square error in a change was 9%.", "g_per_cm3": 6.84}}